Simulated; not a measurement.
{"formula": "BiGaO3", "space_group": "Pnma", "property": "orbital make-up of the electronic states", "method": {"name": "r²SCAN, with Löwdin's projections of the states", "program": "our DFT code", "known_error": "In our tests on 61 crystals, our DFT code and VASP agreed within 0.05 eV on a centre and 1 point on a share nine times in ten, but another choice of orbitals often changes a share by 10 to 60% of itself, and typically moves a centre by 0.1 eV, or by 0.3 for an early metal's d and 0.7 for a metal's p."}, "notes": ["Our DFT code projects the states on free atoms' orbitals, made orthogonal by Löwdin's method, and our own script averages over energy, so counts and shares are approximate.", "A shell's centre is the mean energy of the middle 80% of its filled states, over all its element's atoms, and its marks are the means around their 10% and 90% points. Its count includes its share of the bonds, so a formally empty shell has one too.", "What a shell has below the lowest energy that is counted, as in the 2s bands of N, O and F, is left out, so its count can be short.", "Energies are from the valence-band top, and states are counted down to −12 eV, or −17 for Bi 6s and Ga 4s. A shell may have gaps between its marks, so its centre is a mean and needn't be a level. Weight in a distant band can pull a mark far out, and the centre too.", "The shares of the highest filled and the lowest empty state are means over any states that are degenerate with them. Those within 0.3 eV can differ, since a flatter band nearby can outweigh that state.", "The rest of the states lies in shells that aren't named, such as most elements' outer s, or in no orbital, as between the atoms.", "These states are calculated without spin–orbit coupling, which would split Bi 6p.", "The remaining notes are on the crystal's structure and ground state.", "With spin–orbit coupling a gap in r²SCAN is usually too narrow, so it needn't be nearer the real one than the gap without."], "caution": "The crystal's structure or ground state is in some doubt; see the notes after the results.", "values": {"filled_shells": {"Bi 6s": {"electrons_per_atom": 1.8, "centre_eV": -8.41, "lower_mark_eV": -10.0, "upper_mark_eV": -0.7}, "Bi 6p": {"electrons_per_atom": 1.2, "centre_eV": -4.0, "lower_mark_eV": -5.5, "upper_mark_eV": -2.2}, "Ga 4s": {"electrons_per_atom": 0.5, "centre_eV": -6.62, "lower_mark_eV": -8.1, "upper_mark_eV": -4.1}, "Ga 4p": {"electrons_per_atom": 0.8, "centre_eV": -4.64, "lower_mark_eV": -7.9, "upper_mark_eV": -2.4}, "O 2p": {"electrons_per_atom": 5.0, "centre_eV": -2.92, "lower_mark_eV": -6.1, "upper_mark_eV": -1.0}}, "shares_within_0.3_eV_of_the_valence_band_top_percent": {"O 2p": 80, "Bi 6s": 16, "Bi 6p": 1, "Ga 4p": 1, "the rest": 2}, "shares_within_0.3_eV_of_the_conduction_band_bottom_percent": {"Bi 6p": 66, "O 2p": 15, "Ga 4p": 2, "Ga 4s": 2, "Bi 6s": 1, "the rest": 13}, "shares_of_the_highest_filled_state_percent": {"O 2p": 82, "Bi 6s": 15, "the rest": 2}, "shares_of_the_lowest_empty_state_percent": {"Bi 6p": 67, "O 2p": 19, "the rest": 14}}, "structure": {"cell": {"a": 5.574, "b": 7.742, "c": 5.408}, "sites": [["Bi", "4c", 0.0472, 0.25, 0.493], ["Ga", "4a", 0, 0, 0], ["O", "4c", 0.4769, 0.25, 0.5863], ["O", "8d", 0.2038, 0.5417, 0.7005]], "relaxed_in": "r²SCAN", "starting_structure": "a calculated one from the Open Quantum Materials Database"}, "ground_state": {"method": "r²SCAN", "program": "our DFT code", "energy_above_hull_meV_per_atom": 74, "magnetic_order": "none"}, "notes_on_the_results": {"notes": ["The remaining notes are on the crystal's structure and ground state.", "Another structure of this formula, a measured one (COD 4002370) in space group Pcca, lies 59 meV per atom below the crystal.", "Without spin–orbit coupling, a wide gap in r²SCAN of an oxide of Bi is typically within about 10% of the measured edge of absorption."]}, "run_times": {"this_property": ["Our DFT code, r²SCAN single point with density of states (20 atoms, 100 k-points, 700-point k-mesh for the density of states): 24 s on 16 vCPUs (AMD EPYC)."]}}